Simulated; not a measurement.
{"material": "amorphous SiO₂/largely crystalline HfO₂ with an oxide layer of 75% Nb and 25% Be", "family": "dipole layers between amorphous silica and largely crystalline hafnia", "design": {"dopant": "Nb", "codopant": "Be", "share": 25}, "added_cations_1e14_per_cm2": {"Be": 1.81, "Nb": 5.44}, "method": "Learned potentials made this structure. NEP89 quenched the two films, and PET-MAD relaxed them, and then, with every mass set to 25 u, melted the middle of the stack at 5000 K, held it at 3200 K for 4.5 ps, cooled it to 1400 K in 9 ps and then to 100 K, and relaxed it. r²SCAN at 500 eV (PAW, Γ point, dipole correction) then relaxed it for up to 12 steps, towards 0.12 eV/Å. Atoms tagged 0 stayed where the potentials put them, and those tagged 2 moved as one body. The undoped stacks' and crystalline oxides' values were calculated beforehand in the DFT code, with the same PAW files. A threshold shift is the vacuum step of a blank, which is the same stack with a layer of HfO₂, less this stack's.", "check_against_measurements": "This method missed its check: for six elements, differences between mean shifts were 0.32 V off, where 0.25 was allowed and predicting no change gives 0.44. That supports a large change's direction, and not its size. The other quantities are unchecked. No measured shift was compared for Be. No measured shift was compared for Nb.", "limits": "There is no silicon channel, gate metal or fixed charge, and the layer was put at the interface by hand. The potentials have no explicit long-range electrostatics. PET-MAD's energies favour large dipoles more than r²SCAN's do, so it probably exaggerates differences between layers. The slab's free faces can set its gap. The melt's height is fixed by an assumed volume for each oxide, which the added thickness mostly repeats.", "note": "This is one small glass. Its step scatters from glass to glass by 0.6 to 1.2 V, depending on the layer, so only the mean of many is a prediction. A state's shares are as the DFT code divides it among the atoms, and another division would give other shares.", "zero_of_the_shifts": "The blank only adds HfO₂ to HfO₂, which should shift nothing, yet its vacuum step lies 0.26 ± 0.05 V from that of the stack with no layer, for an unknown cause. So the zero of these shifts is unsure by about that much, and those from the blank were mostly more negative than the measured ones. This layer's mean shift is negative from the blank and positive from the stack with no layer, so the calculation doesn't show which way it moves a threshold.", "threshold_shift_of_all_cells_V": {"mean": -0.161, "standard_error": 0.064, "cells": 128, "mean_from_the_stack_with_no_layer": 0.104}, "r2SCAN": {"vacuum_step_hafnia_less_silica_eV": -1.564, "slab_gap_eV": 3.139, "highest_filled_state_shares": {"Si": 0.0, "O": 0.95, "Hf": 0.03, "Nb": 0.01, "Be": 0.0}, "lowest_empty_state_shares": {"Si": 0.01, "O": 0.31, "Hf": 0.02, "Nb": 0.66, "Be": 0.0}, "threshold_shift_V": 0.085, "largest_force_left_eV_per_angstrom": 0.165, "dopants": {"Be": {"effective_coordination_number": 3.49, "oxygen_bond_angstrom": 1.573, "share_of_its_oxygens_on_Si": 0.14, "share_of_its_oxygens_on_Hf": 0.29}, "Nb": {"effective_coordination_number": 4.74, "oxygen_bond_angstrom": 1.922, "share_of_its_oxygens_on_Si": 0.23, "share_of_its_oxygens_on_Hf": 0.5}}, "Si_O_Si_bridges": 45, "oxygens_on_one_Si": 6, "O_O_bonds": 0}, "structure_from_the_learned_potentials": {"cell_angstrom": [10.5, 10.5, 29.0], "elements": "Si O Si O O O O O O Si O O Si O O O Si O O O Si O O O Si O O O O O Si O Si Si Si Si Si Si O O O O O Si Si O O O Si O O Si O Si Si O O Si O Si O O O O Si O O O O O Si O O Hf O O O O O O O O Hf Hf O Hf O O Hf O O O O O O O O O Hf Hf Hf Hf Hf Hf Hf O Hf O O O O O Hf Hf Hf Hf O O O Hf O O O Hf O O O Hf O O O O O Hf Hf O O O O Hf O Hf O O O O O O Nb O Be Nb O O Nb Nb O Nb O O O Be O O O O O Nb O", "tags": "0010100110000100011111110000010100001110001101101101011001100100011011102112212211121121212121122212121112211112112122112222112222121221121212211111111111111111111111111", "positions_angstrom": [[4.132, 8.754, 5.78], [2.688, 8.373, 5.078], [10.317, 9.342, 12.334], [7.721, 10.191, 6.141], [0.22, 9.638, 13.904], [3.812, 10.216, 6.388], [1.936, 1.716, 5.898], [3.989, 3.25, 9.917], [3.831, 9.3, 11.961], [5.612, 3.394, 6.492], [0.353, 2.418, 7.988], [10.269, 0.332, 6.494], [8.254, 7.881, 8.315], [9.376, 2.562, 10.19], [8.756, 3.938, 7.75], [3.432, 5.638, 8.198], [9.342, 2.672, 8.582], [9.129, 2.25, 12.715], [2.839, 6.843, 11.971], [5.238, 0.936, 9.641], [3.953, 7.848, 11.262], [5.956, 5.355, 9.907], [7.569, 0.746, 11.145], [1.372, 6.429, 9.864], [0.407, 1.832, 6.45], [3.043, 1.366, 8.168], [9.001, 9.326, 8.298], [4.945, 4.82, 6.069], [0.233, 7.231, 5.4], [7.05, 5.327, 16.291], [9.237, 6.753, 5.838], [3.523, 7.862, 9.678], [8.638, 3.799, 6.124], [2.546, 6.866, 8.823], [3.883, 5.871, 6.643], [1.753, 7.31, 5.926], [1.288, 6.947, 11.416], [6.11, 1.405, 10.947], [2.88, 0.976, 10.751], [9.83, 2.774, 5.623], [2.514, 5.866, 5.748], [5.71, 3.415, 8.096], [1.763, 3.048, 14.614], [2.657, 1.721, 14.653], [7.04, 8.724, 5.922], [5.514, 7.409, 11.355], [9.024, 8.353, 12.366], [8.46, 1.379, 8.104], [5.508, 3.83, 9.646], [10.06, 0.201, 11.49], [4.424, 7.41, 6.668], [9.042, 6.729, 12.632], [5.634, 8.903, 5.118], [6.731, 6.539, 10.721], [9.035, 1.433, 11.314], [9.16, 6.843, 7.461], [8.917, 5.226, 5.41], [3.743, 1.656, 9.573], [0.979, 8.549, 11.538], [3.354, 1.25, 6.599], [6.888, 8.104, 7.444], [0.024, 6.2, 12.121], [7.098, 3.296, 5.827], [4.581, 2.198, 6.088], [8.854, 0.055, 7.254], [2.677, 0.849, 13.294], [5.119, 1.091, 12.205], [1.863, 7.658, 7.545], [7.783, 6.036, 11.854], [7.74, 7.37, 9.74], [3.627, 0.393, 12.079], [8.114, 7.74, 5.175], [9.134, 1.552, 23.868], [6.669, 1.647, 18.619], [8.035, 5.068, 20.134], [6.325, 1.549, 23.918], [9.135, 5.054, 23.865], [8.04, 1.617, 20.281], [1.395, 3.301, 22.106], [3.89, 8.55, 23.869], [2.698, 8.574, 20.24], [2.295, 4.896, 16.876], [1.406, 8.619, 18.531], [10.429, 10.299, 23.494], [6.007, 1.6, 16.638], [3.847, 3.058, 19.692], [3.885, 1.557, 23.864], [4.224, 1.988, 15.064], [7.762, 1.551, 22.395], [5.363, 10.266, 18.149], [3.926, 6.8, 21.909], [2.31, 0.706, 15.912], [9.14, 8.552, 23.868], [6.858, 2.659, 14.41], [2.831, 7.015, 18.162], [3.882, 5.054, 23.869], [6.324, 5.05, 23.919], [3.92, 3.308, 21.909], [6.99, 5.029, 18.293], [5.179, 6.801, 23.494], [6.71, 8.528, 18.583], [2.513, 5.052, 22.393], [9.457, 3.385, 19.708], [9.377, 6.881, 19.788], [4.076, 6.976, 19.83], [6.645, 3.301, 22.105], [10.432, 6.801, 23.49], [1.075, 5.855, 14.976], [9.444, 3.892, 15.096], [2.68, 1.322, 20.284], [10.473, 1.583, 19.537], [9.171, 3.3, 21.911], [1.495, 5.239, 18.777], [1.604, 1.425, 18.172], [7.762, 5.051, 22.394], [4.089, 10.332, 19.822], [9.174, 10.299, 21.91], [1.075, 5.052, 23.916], [8.008, 8.508, 20.268], [9.305, 10.408, 19.756], [1.074, 1.55, 23.922], [6.331, 8.552, 23.92], [6.648, 10.3, 22.102], [5.174, 3.301, 23.492], [10.339, 4.447, 17.729], [6.245, 8.065, 16.688], [6.65, 6.802, 22.108], [5.182, 10.299, 23.493], [1.398, 10.301, 22.106], [3.924, 10.298, 21.912], [10.494, 8.751, 19.98], [9.174, 6.802, 21.908], [5.672, 6.457, 18.859], [2.517, 8.552, 22.395], [2.511, 1.552, 22.395], [3.621, 1.964, 17.929], [5.557, 3.673, 18.775], [1.401, 6.803, 22.1], [0.062, 5.105, 20.223], [10.425, 3.3, 23.495], [8.047, 3.169, 18.229], [7.766, 8.551, 22.396], [1.081, 8.55, 23.918], [2.838, 10.1, 18.138], [4.644, 9.625, 15.482], [0.339, 6.911, 18.347], [9.177, 0.811, 15.409], [6.434, 2.983, 10.692], [4.278, 0.471, 16.619], [1.34, 8.43, 16.316], [5.174, 8.107, 15.391], [10.301, 9.704, 15.785], [5.266, 8.644, 20.046], [1.866, 3.292, 19.024], [7.538, 6.977, 15.557], [0.658, 4.013, 16.0], [8.824, 6.461, 14.203], [8.636, 2.359, 14.497], [5.268, 1.49, 20.086], [0.578, 2.309, 16.752], [0.168, 10.191, 17.771], [5.702, 2.296, 15.308], [8.979, 8.544, 15.928], [7.839, 10.34, 18.397], [6.289, 7.46, 14.367], [3.865, 7.111, 15.297], [8.112, 6.938, 18.19], [2.288, 6.731, 16.031], [3.122, 5.13, 20.168]]}, "structure_after_r2SCAN": {"cell_angstrom": [10.5, 10.5, 29.0], "elements": "Si O Si O O O O O O Si O O Si O O O Si O O O Si O O O Si O O O O O Si O Si Si Si Si Si Si O O O O O Si Si O O O Si O O Si O Si Si O O Si O Si O O O O Si O O O O O Si O O Hf O O O O O O O O Hf Hf O Hf O O Hf O O O O O O O O O Hf Hf Hf Hf Hf Hf Hf O Hf O O O O O Hf Hf Hf Hf O O O Hf O O O Hf O O O Hf O O O O O Hf Hf O O O O Hf O Hf O O O O O O Nb O Be Nb O O Nb Nb O Nb O O O Be O O O O O Nb O", "tags": "0010100110000100011111110000010100001110001101101101011001100100011011102112212211121121212121122212121112211112112122112222112222121221121212211111111111111111111111111", "positions_angstrom": [[4.132, 8.754, 5.78], [2.688, 8.373, 5.078], [10.402, 9.351, 12.289], [7.721, 10.191, 6.141], [0.31, 9.725, 13.838], [3.812, 10.216, 6.388], [1.936, 1.716, 5.898], [4.051, 3.182, 9.958], [3.854, 9.224, 12.01], [5.612, 3.394, 6.492], [0.353, 2.418, 7.988], [10.269, 0.332, 6.494], [8.254, 7.881, 8.315], [9.406, 2.543, 10.186], [8.756, 3.938, 7.75], [3.432, 5.638, 8.198], [9.342, 2.672, 8.582], [8.924, 2.047, 12.651], [2.878, 6.77, 11.947], [5.265, 0.864, 9.528], [3.976, 7.798, 11.259], [6.028, 5.273, 9.989], [7.646, 0.573, 10.887], [1.377, 6.405, 9.859], [0.407, 1.832, 6.45], [3.043, 1.366, 8.168], [9.001, 9.326, 8.298], [4.945, 4.82, 6.069], [0.233, 7.231, 5.4], [7.078, 5.574, 16.38], [9.237, 6.753, 5.838], [3.53, 7.854, 9.68], [8.638, 3.799, 6.124], [2.546, 6.866, 8.823], [3.883, 5.871, 6.643], [1.753, 7.31, 5.926], [1.32, 6.907, 11.419], [6.197, 1.268, 10.806], [2.964, 0.881, 10.746], [9.83, 2.774, 5.623], [2.514, 5.866, 5.748], [5.71, 3.415, 8.096], [2.022, 3.219, 14.395], [2.828, 1.86, 14.579], [7.04, 8.724, 5.922], [5.537, 7.369, 11.343], [9.096, 8.384, 12.354], [8.46, 1.379, 8.104], [5.562, 3.767, 9.664], [10.157, 0.179, 11.391], [4.424, 7.41, 6.668], [9.091, 6.775, 12.676], [5.634, 8.903, 5.118], [6.776, 6.508, 10.751], [9.048, 1.327, 11.209], [9.16, 6.843, 7.461], [8.917, 5.226, 5.41], [3.781, 1.603, 9.562], [1.053, 8.516, 11.529], [3.354, 1.25, 6.599], [6.888, 8.104, 7.444], [0.045, 6.195, 12.141], [7.098, 3.296, 5.827], [4.581, 2.198, 6.088], [8.854, 0.055, 7.254], [2.881, 0.873, 13.307], [5.267, 0.946, 12.105], [1.863, 7.658, 7.545], [7.82, 6.074, 11.922], [7.757, 7.326, 9.733], [3.741, 0.327, 12.066], [8.114, 7.74, 5.175], [9.073, 1.796, 23.929], [6.635, 1.916, 18.707], [7.949, 5.32, 20.259], [6.264, 1.794, 23.979], [9.074, 5.299, 23.927], [7.994, 1.861, 20.373], [1.334, 3.545, 22.168], [3.829, 8.795, 23.93], [2.649, 8.818, 20.278], [2.562, 5.152, 16.76], [1.417, 8.889, 18.536], [10.368, 10.543, 23.556], [6.032, 1.866, 16.752], [3.772, 3.321, 19.722], [3.824, 1.801, 23.925], [4.366, 2.142, 15.068], [7.701, 1.796, 22.456], [5.377, 10.53, 18.248], [3.865, 7.044, 21.97], [2.38, 0.928, 15.875], [9.08, 8.797, 23.93], [7.015, 2.936, 14.59], [2.839, 7.27, 18.152], [3.821, 5.299, 23.931], [6.263, 5.294, 23.98], [3.859, 3.552, 21.97], [6.961, 5.285, 18.379], [5.118, 7.045, 23.556], [6.685, 8.78, 18.675], [2.453, 5.296, 22.454], [9.363, 3.546, 19.886], [9.37, 7.119, 19.851], [4.015, 7.216, 19.873], [6.584, 3.546, 22.166], [10.371, 7.045, 23.552], [1.476, 6.137, 14.722], [9.768, 3.994, 14.59], [2.644, 1.608, 20.343], [10.421, 1.824, 19.492], [9.11, 3.544, 21.972], [1.473, 5.477, 18.545], [1.555, 1.74, 18.05], [7.701, 5.296, 22.456], [4.044, 10.598, 19.88], [9.113, 10.544, 21.972], [1.014, 5.296, 23.977], [7.978, 8.75, 20.335], [9.281, 10.656, 19.827], [1.014, 1.794, 23.983], [6.27, 8.797, 23.982], [6.587, 10.544, 22.164], [5.113, 3.546, 23.554], [10.539, 5.124, 17.082], [6.409, 8.344, 16.746], [6.589, 7.047, 22.169], [5.121, 10.544, 23.554], [1.337, 10.546, 22.168], [3.864, 10.542, 21.973], [10.476, 9.055, 19.986], [9.114, 7.047, 21.97], [5.638, 6.733, 18.903], [2.456, 8.797, 22.456], [2.45, 1.796, 22.457], [3.607, 2.22, 17.958], [5.542, 3.911, 18.857], [1.34, 7.047, 22.162], [-0.034, 5.245, 19.988], [10.364, 3.544, 23.556], [8.089, 3.459, 18.33], [7.706, 8.796, 22.457], [1.02, 8.794, 23.979], [2.866, 10.357, 18.151], [4.784, 9.888, 15.574], [0.357, 7.197, 18.488], [9.378, 0.998, 15.404], [6.521, 2.855, 10.62], [4.314, 0.717, 16.684], [1.447, 8.598, 16.31], [5.409, 8.416, 15.459], [10.452, 9.859, 15.729], [5.206, 8.893, 20.107], [1.804, 3.561, 18.973], [7.686, 7.187, 15.64], [0.889, 4.38, 15.602], [8.93, 6.57, 14.27], [8.757, 2.475, 14.43], [5.224, 1.754, 20.15], [0.738, 2.761, 16.634], [0.246, 10.453, 17.682], [5.815, 2.514, 15.393], [9.122, 8.718, 15.962], [7.841, 10.594, 18.476], [6.511, 7.763, 14.422], [4.149, 7.386, 15.37], [8.131, 7.151, 18.278], [2.546, 6.974, 15.983], [3.044, 5.384, 20.168]]}, "run_times": ["melt and quench of 2 cells with the learned potential PET-MAD, 64 runs (169 atoms): 3,645 to 6,798 s each on 4 vCPUs (AMD EPYC).", "r²SCAN relaxation, 128 runs (169 atoms): 113 to 1,267 s each on 16 vCPUs (AMD EPYC, Intel Xeon).", "HSE06 single point, 4 runs (169 atoms): 490 to 841 s each on 16 vCPUs (AMD EPYC, Intel Xeon)."]}